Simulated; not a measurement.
{"material": "amorphous SiO₂/largely crystalline HfO₂ with an oxide layer of 50% Ba and 50% Mg", "family": "dipole layers between amorphous silica and largely crystalline hafnia", "design": {"dopant": "Ba", "codopant": "Mg", "share": 50}, "added_cations_1e14_per_cm2": {"Ba": 3.63, "Mg": 3.63}, "method": "Learned potentials made this structure. NEP89 quenched the two films, and PET-MAD relaxed them, and then, with every mass set to 25 u, melted the middle of the stack at 5000 K, held it at 3200 K for 4.5 ps, cooled it to 1400 K in 9 ps and then to 100 K, and relaxed it. r²SCAN at 500 eV (PAW, Γ point, dipole correction) then relaxed it for up to 12 steps, towards 0.12 eV/Å. Atoms tagged 0 stayed where the potentials put them, and those tagged 2 moved as one body. The undoped stacks' and crystalline oxides' values were calculated beforehand in the DFT code, with the same PAW files. A threshold shift is the vacuum step of a blank, which is the same stack with a layer of HfO₂, less this stack's.", "check_against_measurements": "This method missed its check: for six elements, differences between mean shifts were 0.32 V off, where 0.25 was allowed and predicting no change gives 0.44. That supports a large change's direction, and not its size. The other quantities are unchecked. No measured shift was compared for Ba.", "limits": "There is no silicon channel, gate metal or fixed charge, and the layer was put at the interface by hand. The potentials have no explicit long-range electrostatics. PET-MAD's energies favour large dipoles more than r²SCAN's do, so it probably exaggerates differences between layers. The slab's free faces can set its gap. The melt's height is fixed by an assumed volume for each oxide, which the added thickness mostly repeats.", "note": "This is one small glass. Its step scatters from glass to glass by 0.6 to 1.2 V, depending on the layer, so only the mean of many is a prediction. A state's shares are as the DFT code divides it among the atoms, and another division would give other shares.", "zero_of_the_shifts": "The blank only adds HfO₂ to HfO₂, which should shift nothing, yet its vacuum step lies 0.26 ± 0.05 V from that of the stack with no layer, for an unknown cause. So the zero of these shifts is unsure by about that much, and those from the blank were mostly more negative than the measured ones.", "threshold_shift_of_all_cells_V": {"mean": -0.983, "standard_error": 0.074, "cells": 128, "mean_from_the_stack_with_no_layer": -0.718}, "r2SCAN": {"vacuum_step_hafnia_less_silica_eV": -1.185, "slab_gap_eV": 4.145, "highest_filled_state_shares": {"O": 0.96, "Si": 0.03, "Hf": 0.0, "Ba": 0.01, "Mg": 0.0}, "lowest_empty_state_shares": {"O": 0.39, "Si": 0.0, "Hf": 0.61, "Ba": 0.0, "Mg": 0.0}, "threshold_shift_V": -0.237, "largest_force_left_eV_per_angstrom": 0.119, "dopants": {"Ba": {"effective_coordination_number": 5.19, "oxygen_bond_angstrom": 2.766, "share_of_its_oxygens_on_Si": 0.7, "share_of_its_oxygens_on_Hf": 0.45}, "Mg": {"effective_coordination_number": 4.75, "oxygen_bond_angstrom": 2.046, "share_of_its_oxygens_on_Si": 0.41, "share_of_its_oxygens_on_Hf": 0.65}}, "Si_O_Si_bridges": 41, "oxygens_on_one_Si": 14, "O_O_bonds": 0}, "structure_from_the_learned_potentials": {"cell_angstrom": [10.5, 10.5, 29.0], "elements": "O O Si O O O O O O Si Si O Si Si Si O O O Si O O O Si O O O Si Si O O Si O O O Si O Si O O Si O O O O O Si O Si O Si Si O O Si Si Si O O O O O Si O O O O Si Si O O O O Hf Hf O Hf O O Hf O Hf O O Hf Hf O Hf O Hf O O O O O O Hf O O O O O Hf O Hf O O Hf Hf O O Hf O O O O O O O O O Hf O O O O Hf O O Hf Hf Hf O O Hf O Hf Hf O O O O O Hf O O O O O O Ba O Ba O Mg Mg Mg Ba Mg Ba O", "tags": "1000010001111101010001000001111010010001110111011001110010010001001010101112121211112221212222111111221111212121222121221211221211112222222211221111111111111111", "positions_angstrom": [[5.202, 4.364, 10.192], [2.27, 1.735, 8.444], [4.449, 5.534, 6.246], [8.019, 7.15, 5.254], [8.524, 3.012, 6.478], [10.375, 5.591, 13.194], [5.318, 6.712, 5.506], [0.569, 9.319, 8.694], [6.514, 10.289, 7.744], [3.144, 0.863, 9.534], [0.612, 5.893, 14.728], [5.755, 8.736, 9.757], [8.78, 1.888, 12.508], [3.081, 2.11, 12.286], [6.81, 8.898, 8.561], [6.226, 0.166, 14.332], [5.598, 1.404, 5.881], [8.337, 9.032, 9.182], [6.651, 0.181, 6.146], [6.735, 7.722, 7.452], [9.37, 0.597, 7.897], [3.305, 3.651, 11.854], [8.494, 4.187, 7.591], [1.124, 5.967, 8.369], [9.398, 8.479, 6.945], [2.342, 7.92, 7.223], [1.857, 1.486, 6.856], [9.73, 3.791, 10.236], [4.706, 0.787, 9.966], [4.042, 9.265, 15.633], [4.109, 4.961, 11.267], [7.057, 4.287, 8.291], [6.239, 7.444, 16.062], [2.818, 5.676, 6.152], [5.484, 4.293, 8.636], [0.817, 4.198, 10.458], [4.62, 2.615, 6.379], [8.17, 0.663, 5.709], [8.886, 5.684, 7.175], [4.961, 9.815, 10.742], [1.866, 2.119, 13.355], [0.517, 6.743, 10.876], [1.88, 10.378, 6.624], [3.774, 9.191, 11.572], [9.355, 2.446, 11.033], [1.407, 5.682, 9.969], [4.791, 5.529, 7.842], [4.764, 7.98, 16.353], [6.187, 10.228, 11.768], [1.972, 9.331, 7.858], [1.638, 6.504, 6.903], [8.984, 5.079, 10.942], [9.277, 0.399, 12.792], [9.697, 6.303, 11.822], [9.27, 1.555, 6.574], [6.573, 7.714, 5.832], [2.954, 5.732, 10.349], [0.367, 1.914, 6.297], [4.869, 4.063, 5.646], [4.478, 1.505, 12.877], [4.868, 2.918, 7.98], [9.285, 6.987, 6.292], [3.149, 9.836, 8.85], [4.804, 5.858, 12.338], [9.59, 3.572, 8.619], [6.321, 9.27, 5.359], [6.014, 0.882, 12.911], [9.541, 9.507, 8.201], [2.443, 1.249, 10.984], [3.066, 2.214, 6.059], [1.133, 4.367, 14.928], [0.346, 6.641, 5.901], [5.202, 4.435, 19.644], [10.069, 6.894, 18.078], [10.236, 0.392, 20.087], [3.168, 0.684, 22.209], [6.589, 0.418, 20.074], [8.417, 9.776, 21.73], [4.927, 9.55, 19.626], [6.666, 7.37, 23.744], [10.38, 1.67, 18.356], [3.236, 1.662, 16.202], [1.758, 2.767, 18.702], [6.532, 1.71, 18.358], [10.167, 5.931, 22.22], [3.163, 4.557, 23.694], [8.421, 3.267, 23.317], [10.327, 2.049, 16.423], [4.919, 8.518, 23.314], [6.72, 8.451, 19.698], [1.419, 7.048, 21.928], [4.916, 1.802, 21.924], [4.918, 7.05, 21.926], [3.165, 9.808, 23.677], [10.202, 8.389, 19.606], [8.474, 9.605, 19.543], [6.627, 1.991, 16.446], [4.601, 2.721, 18.821], [0.908, 9.876, 14.904], [10.146, 6.356, 15.969], [10.166, 7.37, 23.743], [3.168, 5.931, 22.22], [3.218, 0.336, 20.037], [1.146, 4.421, 19.65], [8.463, 0.692, 18.216], [1.441, 8.157, 17.656], [6.667, 5.934, 22.217], [3.177, 1.463, 18.153], [10.171, 2.117, 23.737], [8.36, 5.727, 17.988], [8.418, 8.521, 23.315], [5.007, 5.717, 18.149], [8.422, 4.526, 21.737], [1.422, 1.801, 21.918], [1.413, 9.773, 21.73], [10.15, 5.808, 20.029], [6.67, 9.813, 23.686], [3.104, 8.244, 19.769], [4.923, 9.774, 21.731], [10.172, 4.56, 23.695], [1.418, 9.453, 19.601], [3.168, 2.114, 23.744], [6.696, 5.831, 20.093], [1.576, 7.164, 14.412], [4.913, 4.524, 21.738], [4.917, 3.267, 23.319], [6.964, 3.415, 19.239], [6.668, 4.56, 23.688], [3.136, 6.726, 18.385], [6.788, 7.008, 18.25], [2.018, 8.582, 15.736], [3.166, 5.347, 20.002], [8.416, 7.05, 21.926], [10.169, 0.682, 22.21], [6.667, 2.12, 23.74], [1.418, 8.517, 23.315], [6.667, 0.684, 22.212], [3.17, 7.368, 23.746], [10.167, 9.811, 23.685], [8.419, 1.801, 21.924], [8.458, 8.305, 17.845], [9.896, 3.364, 19.256], [1.42, 3.266, 23.316], [1.418, 4.522, 21.735], [9.381, 2.924, 13.601], [1.434, 0.257, 18.07], [1.382, 5.675, 18.116], [3.491, 6.952, 16.343], [8.79, 7.497, 12.26], [8.493, 3.917, 15.81], [4.86, 8.22, 17.999], [8.826, 10.445, 15.35], [4.971, 0.29, 17.962], [8.427, 4.617, 19.734], [4.989, 0.749, 15.748], [0.619, 3.668, 13.097], [0.96, 9.49, 12.244], [1.564, 2.336, 15.354], [6.246, 7.707, 12.914], [7.134, 2.025, 12.593]]}, "structure_after_r2SCAN": {"cell_angstrom": [10.5, 10.5, 29.0], "elements": "O O Si O O O O O O Si Si O Si Si Si O O O Si O O O Si O O O Si Si O O Si O O O Si O Si O O Si O O O O O Si O Si O Si Si O O Si Si Si O O O O O Si O O O O Si Si O O O O Hf Hf O Hf O O Hf O Hf O O Hf Hf O Hf O Hf O O O O O O Hf O O O O O Hf O Hf O O Hf Hf O O Hf O O O O O O O O O Hf O O O O Hf O O Hf Hf Hf O O Hf O Hf Hf O O O O O Hf O O O O O O Ba O Ba O Mg Mg Mg Ba Mg Ba O", "tags": "1000010001111101010001000001111010010001110111011001110010010001001010101112121211112221212222111111221111212121222121221211221211112222222211221111111111111111", "positions_angstrom": [[5.179, 4.328, 10.192], [2.27, 1.735, 8.444], [4.449, 5.534, 6.246], [8.019, 7.15, 5.254], [8.524, 3.012, 6.478], [10.741, 5.467, 13.109], [5.318, 6.712, 5.506], [0.569, 9.319, 8.694], [6.514, 10.289, 7.744], [3.258, 0.886, 9.443], [1.168, 5.77, 14.499], [5.759, 8.707, 9.745], [9.284, 1.753, 12.382], [3.459, 2.087, 12.22], [6.81, 8.898, 8.561], [6.532, -0.018, 13.998], [5.598, 1.404, 5.881], [8.335, 9.024, 9.177], [6.651, 0.181, 6.146], [6.735, 7.722, 7.452], [9.37, 0.597, 7.897], [3.316, 3.712, 11.929], [8.494, 4.187, 7.591], [1.124, 5.967, 8.369], [9.398, 8.479, 6.945], [2.342, 7.92, 7.223], [1.857, 1.486, 6.856], [9.866, 3.694, 10.213], [4.848, 0.804, 9.734], [4.552, 8.989, 15.379], [4.145, 5.013, 11.27], [7.057, 4.287, 8.291], [6.785, 7.234, 15.768], [2.818, 5.676, 6.152], [5.484, 4.293, 8.636], [0.949, 4.149, 10.378], [4.62, 2.615, 6.379], [8.17, 0.663, 5.709], [8.886, 5.684, 7.175], [5.198, 9.967, 10.656], [2.346, 1.878, 13.341], [0.535, 6.705, 10.837], [1.88, 10.378, 6.624], [4.117, 9.428, 11.672], [9.606, 2.239, 10.829], [1.448, 5.672, 9.945], [4.791, 5.529, 7.842], [5.288, 7.699, 16.084], [6.573, 10.429, 11.42], [1.972, 9.331, 7.858], [1.638, 6.504, 6.903], [9.125, 4.906, 11.031], [9.716, 0.245, 12.655], [9.839, 6.154, 11.877], [9.27, 1.555, 6.574], [6.573, 7.714, 5.832], [2.988, 5.775, 10.354], [0.367, 1.914, 6.297], [4.869, 4.063, 5.646], [4.991, 1.714, 12.59], [4.868, 2.918, 7.98], [9.285, 6.987, 6.292], [3.149, 9.836, 8.85], [4.872, 5.927, 12.295], [9.59, 3.572, 8.619], [6.321, 9.27, 5.359], [6.444, 0.922, 12.707], [9.541, 9.507, 8.201], [2.724, 1.327, 10.923], [3.066, 2.214, 6.059], [1.716, 4.265, 14.707], [0.346, 6.641, 5.901], [5.813, 4.154, 19.34], [10.668, 6.633, 17.852], [10.839, 0.099, 19.8], [3.779, 0.364, 21.916], [7.197, 0.124, 19.779], [9.029, 9.456, 21.438], [5.509, 9.25, 19.339], [7.278, 7.051, 23.451], [10.966, 1.403, 18.082], [3.804, 1.468, 15.973], [2.348, 2.514, 18.376], [7.124, 1.416, 18.08], [10.779, 5.612, 21.928], [3.775, 4.238, 23.401], [9.032, 2.947, 23.024], [10.838, 1.886, 16.19], [5.53, 8.199, 23.022], [7.295, 8.159, 19.396], [2.03, 6.728, 21.635], [5.528, 1.482, 21.631], [5.529, 6.73, 21.633], [3.777, 9.488, 23.384], [10.787, 8.115, 19.35], [9.061, 9.325, 19.259], [7.22, 1.64, 16.159], [5.214, 2.414, 18.589], [1.339, 9.578, 14.781], [10.811, 6.327, 15.77], [10.777, 7.05, 23.45], [3.779, 5.611, 21.928], [3.81, 0.043, 19.752], [1.743, 4.133, 19.366], [9.059, 0.411, 17.935], [2.079, 7.892, 17.477], [7.278, 5.614, 21.925], [3.76, 1.193, 17.901], [10.783, 1.797, 23.444], [8.965, 5.46, 17.678], [9.029, 8.202, 23.022], [5.613, 5.428, 17.844], [9.034, 4.206, 21.445], [2.033, 1.482, 21.626], [2.024, 9.453, 21.437], [10.744, 5.517, 19.749], [7.281, 9.494, 23.394], [3.719, 7.948, 19.532], [5.534, 9.454, 21.438], [10.784, 4.24, 23.402], [2.02, 9.167, 19.312], [3.779, 1.794, 23.451], [7.307, 5.539, 19.796], [2.159, 6.986, 14.069], [5.524, 4.204, 21.445], [5.528, 2.947, 23.026], [7.579, 3.16, 18.853], [7.279, 4.24, 23.396], [3.723, 6.44, 18.125], [7.382, 6.73, 17.948], [2.527, 8.313, 15.512], [3.78, 5.054, 19.713], [9.028, 6.731, 21.633], [10.781, 0.362, 21.918], [7.279, 1.8, 23.447], [2.029, 8.197, 23.022], [7.279, 0.365, 21.919], [3.781, 7.048, 23.454], [10.778, 9.492, 23.393], [9.03, 1.482, 21.631], [9.044, 8.047, 17.572], [10.509, 3.053, 19.066], [2.032, 2.946, 23.024], [2.029, 4.202, 21.442], [10.04, 2.816, 13.325], [2.023, -0.01, 17.784], [1.965, 5.392, 17.843], [4.039, 6.649, 16.068], [8.882, 7.26, 12.418], [8.966, 3.67, 15.47], [5.405, 7.925, 17.721], [9.264, 10.12, 15.161], [5.549, -0.005, 17.67], [9.033, 4.33, 19.434], [5.499, 0.487, 15.548], [1.274, 3.589, 12.855], [1.448, 9.421, 12.151], [2.098, 2.273, 15.243], [6.39, 7.799, 12.76], [7.661, 1.996, 12.66]]}, "run_times": ["melt and quench of 2 cells with the learned potential PET-MAD, 64 runs (160 atoms): 2,010 to 4,848 s each on 4 vCPUs (AMD EPYC, Intel Xeon).", "r²SCAN relaxation, 128 runs (160 atoms): 110 to 1,041 s each on 16 vCPUs (AMD EPYC, Intel Xeon).", "HSE06 single point, 4 runs (160 atoms): 398 to 559 s each on 16 vCPUs (AMD EPYC)."]}